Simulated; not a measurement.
{"formula": "Ba3In2TeO9", "space_group": "P-3m1", "property": "elastic stiffness", "method": {"name": "r²SCAN, from the stresses under strains of about 1% with the atoms relaxed, at 0 K", "program": "dft", "known_error": "In our tests of r²SCAN on semiconductors and insulators without moments, the bulk modulus was typically 6% from the measured one (167 crystals), and the shear modulus 4%, mostly too high (57)."}, "notes": ["The constants are the independent ones, in Voigt's notation, with x along a and y in the plane of a and b.", "The first three moduli are a polycrystal's, as Hill's means of Reuss's and Voigt's bounds, and they give the sound speeds and the Debye temperature. The hydrostatic bulk modulus is a single crystal's, in the limit of zero pressure. The minimum conductivity is Cahill's estimate of what vibrations alone would carry in the same solid fully disordered, at high temperature, and isn't the crystal's.", "An elastically stable crystal can still have unstable vibrations.", "The values leave out spin–orbit coupling.", "The remaining notes are on the crystal's structure and ground state.", "The gap of an oxide of Zn, Cd, In or tetravalent Sn in r²SCAN is often half the real one."], "caution": "The crystal's structure or ground state is in some doubt; see the notes after the results.", "structure": {"cell": {"a": 5.902, "c": 7.222}, "sites": [["Ba", "1a", 0, 0, 0], ["Ba", "2d", "1/3", "2/3", 0.3149], ["In", "2d", "1/3", "2/3", 0.8348], ["Te", "1b", 0, 0, 0.5], ["O", "3e", 0.5, 0, 0], ["O", "6i", 0.1554, 0.8446, 0.6537]], "relaxed_in": "r²SCAN", "starting_structure": "a calculated one, made by putting other elements into a structure from the Materials Project or the Crystallography Open Database and relaxing it with the learned potential PET-OMat"}, "values": {"bulk_modulus_GPa": 133, "shear_modulus_GPa": 74.6, "young_modulus_GPa": 188, "poisson_ratio": 0.26, "elastically_stable": true, "elastic_constants_GPa": {"C11": 231, "C12": 84.3, "C13": 78.4, "C33": 248, "C44": 72.2, "C14": 5.4}, "density_g_per_cm3": 6.96, "hydrostatic_bulk_modulus_GPa": 133, "bulk_modulus_bounds_GPa": [133, 133], "shear_modulus_bounds_GPa": [74.3, 74.9], "universal_anisotropy_index": 0.04, "bulk_over_shear_modulus": 1.78, "young_moduli_along_x_y_z_GPa": [189, 189, 209], "linear_compressibilities_along_x_y_z_per_TPa": [2.57, 2.57, 2.4], "longitudinal_sound_speed_km_per_s": 5.77, "transverse_sound_speed_km_per_s": 3.27, "mean_sound_speed_km_per_s": 3.64, "debye_temperature_K": 444, "minimum_lattice_thermal_conductivity_W_per_m_K": 1.2}, "ground_state": {"method": "r²SCAN", "program": "dft", "energy_above_hull_meV_per_atom": 9, "magnetic_order": "none"}, "notes_on_the_results": {"notes": ["The remaining notes are on the crystal's structure and ground state.", "The crystal lies 9 meV per atom above another structure of this formula, one built by analogy with a form of Ba₃In₂WO₉, in space group Immm."]}, "run_times": {"this_property": ["r²SCAN relaxation in a fixed cell for the elastic constants, 5 runs (15 atoms, 288 k-points): from 23 s (3 steps) to 41 s (4 steps) on 16 vCPUs (Intel Xeon), summing to 2.6 min."]}}